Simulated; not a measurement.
{"formula": "Na2PSe2S", "space_group": "C2/m", "property": "relaxed structure and formation energy", "method": {"name": "r²SCAN+rVV10", "program": "dft"}, "notes": ["A learned potential took the relaxation's first steps, and DFT finished it. No distortion of lower symmetry was looked for, except any that an order of spins or orbitals brings, so the crystal may be unstable against one.", "The hull is built from a list of measured and predicted phases of these elements, in the same method. Most of those were relaxed by a learned potential and then loosely by DFT, which in a few left the potential's cell as it was.", "A label such as Na1 counts that element's sites, in the structure's order.", "Our list of phases has no other structure of this formula, so none was compared.", "The gap in r²SCAN+rVV10 is typically 20 to 30% too narrow, by our tests."], "structure": {"cell": {"a": 6.804, "b": 11.726, "c": 7.729, "beta": 108.3}, "sites": [["Na", "4g", 0, 0.16, 0], ["Na", "4h", 0, 0.3319, 0.5], ["P", "4i", 0.4479, 0, 0.8444], ["Se", "8j", 0.2364, 0.3455, 0.2376], ["S", "4i", 0.2933, 0, 0.2335]], "relaxed_in": "r²SCAN+rVV10", "before_relaxation": {"source": "a calculated one, made by putting other elements into a structure from the Materials Project or the Crystallography Open Database and relaxing it with the learned potential PET-OMat", "space_group": "C2/m", "cell": {"a": 7.038, "b": 11.866, "c": 7.926, "beta": 106.75}, "sites": [["Na", "4g", 0, 0.1592, 0], ["Na", "4h", 0, 0.3366, 0.5], ["P", "4i", 0.4521, 0, 0.8476], ["Se", "8j", 0.2253, 0.3456, 0.2321], ["S", "4i", 0.2956, 0, 0.2308]]}}, "values": {"formation_energy_eV_per_atom": -0.891, "energy_above_hull_meV_per_atom": 7, "cohesive_energy_eV_per_atom": 3.27, "band_gap_eV": 2.29, "gap_is_direct": false, "least_direct_gap_eV": 2.61, "density_g_per_cm3": 3.03, "volume_Å3_per_atom": 24.39, "magnetic_order": "none", "dimensions_of_bonding": 3, "is_polar": false, "nearest_neighbours_Å": {"P–S": 2.03, "P–Se": 2.18, "Na–S": 2.88}, "neighbours": {"Na1": "2 S at 2.92 Å and 4 Se (2 at 2.94 and 2 at 2.97 Å) [NaS₂Se₄ octahedron, angles 86 to 100°]", "Na2": "2 S at 2.88 Å and 4 Se (2 at 2.96 and 2 at 3.06 Å) [NaS₂Se₄ octahedron, angles 74 to 102°]", "P": "1 S at 2.03 Å, 2 Se at 2.18 Å and 1 P at 2.28 Å", "Se": "1 P at 2.18 Å and 4 Na at 2.94 to 3.06 Å", "S": "1 P at 2.03 Å and 4 Na (2 at 2.88 and 2 at 2.92 Å)"}, "shortest_distances_of_other_pairs_Å": {"Na–P": 3.42, "Na–Na": 3.75}, "lowest_mixture_of_other_formulas": [{"formula": "Na4P2Se6", "space_group": "C2/m", "share_of_atoms": 0.667, "formation_energy_eV_per_atom": -0.842, "structure_is_by_analogy": true}, {"formula": "Na4P2S6", "space_group": "C2/m", "share_of_atoms": 0.333, "formation_energy_eV_per_atom": -1.01, "structure_is_from": "the Materials Project"}], "energy_above_that_mixture_meV_per_atom": 7}, "notes_on_the_results": {"notes": ["Through its 4 Se and 2 S, Na1 shares edges with 7 Na, and corners with 4 Na (Na–S/Se–Na 166 to 174°) and 6 P. Through its 4 Se and 2 S, Na2 shares edges with 7 Na and 2 P, and corners with 4 Na (Na–S/Se–Na 166 to 174°) and 2 P. Through its 2 Se and 1 S, P shares edges with 2 Na, and corners with 8 Na.", "The formation energy is relative to bcc Na, black P (measured enthalpies usually start from red P or else from white P, which lies higher), trigonal Se and orthorhombic S₈.", "No moments survive from a start with parallel spins.", "The band gap is indirect, from the zone-boundary point k = (0, 1, 0) to the zone-boundary point k = (0, 0, 0.5). The least direct gap lies at a point near k = (0.31, 1, −0.02). Here k is in the reciprocal axes of the conventional cell."], "on_the_method": {"known_error": "On compounds with a large volume per atom in our tests, it missed measured formation enthalpies by 0.06 eV per atom and volumes by 1.7% on average. Its competing phases and elements may have used any of our builds. Put on one zero, their energies agreed within 0.13 meV per atom in nine of ten, but about one magnetic run in fifty ended in another state."}}, "run_times": {"relaxation_and_ground_state": ["The learned potential PET-MAD, first guess at the structure, which DFT may not use (12 atoms): 12 s on 4 vCPUs (Intel Xeon).", "r²SCAN+rVV10 single point (12 atoms, 32 k-points, spin-polarised): 15 s on 4 vCPUs (Intel Xeon).", "r²SCAN+rVV10 single point (12 atoms, 180 k-points): 9 s on 16 vCPUs (AMD EPYC).", "r²SCAN+rVV10 relaxation (12 atoms, 32 k-points, 7 steps): 12 s on 16 vCPUs (Intel Xeon).", "r²SCAN+rVV10 single point with band energies, 2 runs (12 atoms, 32 k-points): 9 s (bands at 76 k-points) and 9 s (bands at 40 k-points) on 16 vCPUs (Intel Xeon).", "r²SCAN+rVV10 single point with band energies (12 atoms, 32 k-points, bands at 20 k-points): 7 s on 4 vCPUs (AMD EPYC).", "Together these used 13 vCPU-minutes."]}}